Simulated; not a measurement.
{"formula": "CaBiUO2", "space_group": "I4mm", "property": "electric field gradients and quadrupole couplings", "method": {"name": "r²SCAN", "program": "dft", "known_error": "In our tests on 74 crystals, none a known magnet or with a U, 83 quadrupole couplings lay typically 10% from the measured ones, but small ones can be far off, and in four salts with nearly degenerate d orbitals Fe's Mössbauer splittings were mostly 1.6 to 3 times too large."}, "notes": ["The gradients are for atoms at rest. Vzz is the tensor's principal value of largest size. A coupling is the size of eQVzz/h, for the isotope's tabulated quadrupole moment Q (Stone, IAEA, INDC(NDS)-0833, 2021, and for Bi arXiv:2503.19488). The gradients are calculated with harder PAW data than usual, which can change the gradients at elements other than Bi by about a tenth.", "Spin–orbit coupling is left out, which can move the gradients at and beside Bi and U. In our tests it moved some heavy elements' by next to nothing, and Bi's in Bi₂Se₃ by over half.", "The remaining notes are on the crystal's structure and ground state.", "A partly filled 5f shell has several states in r²SCAN, and a calculation can end in one that is up to 0.1 eV per atom above the lowest, with another gap and another ranking of the magnetic orders. In our tests, r²SCAN's volumes for metals with moments on uranium ran from 4% too small to 7% too large.", "DFT can miss strong correlation in the 5f bands of uranium, so the real states at the Fermi level may be quite different.", "Without a U, r²SCAN can turn an insulating oxide or halide with moments into a metal.", "r²SCAN can give a metal moments that are too large, or that the real one lacks, and can choose the wrong order."], "caution": "Some of these results are doubtful; see the notes after them.", "values": {"sites": {"Ca": {"Vzz_1e21_V_per_m2": 0.62, "asymmetry": 0.05, "isotope": "43Ca", "quadrupole_coupling_size_MHz": 0.616, "highest_NQR_line_MHz": 0.132}, "Bi": {"Vzz_1e21_V_per_m2": -77.5, "asymmetry": 0.01, "Vzz_axis": "along c", "isotope": "209Bi", "quadrupole_coupling_size_MHz": 791, "highest_NQR_line_MHz": 132}, "U": {"Vzz_1e21_V_per_m2": null}, "O": {"Vzz_1e21_V_per_m2": -1.31, "asymmetry": 0.38, "isotope": "17O", "quadrupole_coupling_size_MHz": 0.81, "highest_NQR_line_MHz": 0.237}}}, "structure": {"cell": {"a": 3.923, "c": 13.442}, "sites": [["Ca", "2a", 0, 0, 0], ["Bi", "2a", 0, 0, 0.3365], ["U", "2a", 0, 0, 0.6697], ["O", "4b", 0, 0.5, 0.0959]], "relaxed_in": "r²SCAN", "starting_structure": "a calculated one from the Alexandria database"}, "ground_state": {"method": "r²SCAN", "program": "dft", "energy_above_hull_meV_per_atom": 4, "magnetic_order": "ferromagnetic", "kind_of_order_is_decided_in_this_method": false}, "notes_on_the_results": {"notes": ["In 10²¹ V/m², Vzz comes out as +17.6 (asymmetry 0.18) at U. That isn't given as a value, since the f shell may be partly filled, and this calculation can't be relied on for which of its orbitals are filled.", "Among the atoms of Bi, Vzz lies along 2 different directions.", "By Löwdin's projections, Bi's p orbital along the axis of Vzz holds 1.41 electrons, and the two across it 1.13 each on average. These counts move charge from anions to cations, so they compare only between sites with like neighbours, and to about 0.03 electron. In our tests such counts followed large changes of a gradient, but not always those of about 10%.", "At Ca and O, a coarser mesh of k-points may change the gradient by up to a quarter, or by 0.04 × 10²¹ V/m² where it is small.", "The gradients are those of the magnetic state, whose order, uneven filling of the orbitals or slight distortion can give a site a gradient or an asymmetry that the structure's symmetry forbids. Where it makes a site's atoms differ, the largest is given. Vzz runs from −77.5 to −75.0 at Bi, from +0.52 to +0.62 at Ca and from −1.31 to −1.19 at O. An NQR line leaves out the hyperfine field of that order, which would split it.", "The remaining notes are on the crystal's structure and ground state.", "The ground state's moments on uranium are the spins alone, without the orbital moments that spin–orbit coupling brings. The real moments on uranium, and their order, may be quite different, and in many such metals they vanish.", "The magnetic order is undecided, since the lowest states are too close to rank with confidence.", "A distortion to a lower symmetry strains the crystal by up to 0.2% and shifts atoms by up to 0.03 Å, which is averaged out in the structure that is given.", "Spin–orbit coupling takes the ground state's density of states at the Fermi level from 0.22 to 0.32 per eV per atom."]}, "run_times": {"this_property": ["r²SCAN single point with electric field gradients, with its SCF unconverged, 2 runs (20 atoms, 500 k-points, spin-polarised, 800 eV cutoff): 62 min to 2.2 h each on 32 vCPUs (Intel Xeon).", "r²SCAN single point with electric field gradients, with its SCF unconverged, 2 runs (20 atoms, 240 k-points, spin-polarised, 800 eV cutoff): 54 to 88 min each on 16 vCPUs (Intel Xeon).", "r²SCAN single point with electric field gradients, 2 runs (20 atoms, spin-polarised, 800 eV cutoff): 67 min (240 k-points) and 2.2 h (500 k-points) on 32 vCPUs (Intel Xeon).", "r²SCAN single point, with its SCF unconverged (20 atoms, 400 k-points, spin-polarised): 28 min on 16 vCPUs (Intel Xeon).", "r²SCAN single point (20 atoms, 400 k-points, spin-polarised): 51 min on 32 vCPUs (Intel Xeon).", "Together these used 283 vCPU-hours."]}}